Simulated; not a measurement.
{"formula": "S2I2O11", "space_group": "P2_1/c", "property": "point defect", "of": {"defect": "interstitial H"}, "method": {"name": "HSE06 supercell at one k-point, with the atoms held where r²SCAN+rVV10 left them after a search in PBEsol, and corrected for its size", "program": "VASP 6.6.1, with our DFT code for the band gap and the permittivities, and pydefect 0.10.1 for the correction"}, "notes": ["Charges from +1 to −1 were calculated, in a supercell of 120 atoms whose images lie 12.1 Å apart. There, at one mean-value k-point, away from Γ, VASP relaxed eleven defect structures with PBEsol, and then, with r²SCAN+rVV10, the best at each charge that the defect held. A relaxation stops, often at its first step in the second functional, once it is predicted to gain under 4 meV more in the first or 8 meV in the second, and that gain is counted. One that runs out of steps may have up to 50 meV left. The size correction (after Kumagai and Oba) uses a static permittivity of 4.0 to 19.0 by axis.", "Only its likeliest places were calculated, so a lower one may have been missed. Only the nearest neighbours are listed, so longer bonds may be left out.", "The remaining notes are on the crystal's structure and ground state.", "The gap in r²SCAN+rVV10 is typically 20 to 30% too narrow, by our tests."], "caution": "Some of these results are doubtful; see the notes after them.", "values": {"host_band_gap_eV": 4.33, "stable_charges": [1, -1], "further_charges_may_be_stable": true, "transition_levels": [{"charges": "+1/-1", "above_valence_band_eV": 3.08, "below_conduction_band_eV": 1.26}]}, "structure": {"cell": {"a": 9.13, "b": 10.251, "c": 8.742, "beta": 94.48}, "sites": [["S", "4e", 0.1884, 0.1471, 0.2199], ["S", "4e", 0.3051, 0.0948, 0.7215], ["I", "4e", 0.111, 0.6686, 0.8827], ["I", "4e", 0.4187, 0.7149, 0.3822], ["O", "4e", 0.0781, 0.6669, 0.6832], ["O", "4e", 0.0838, 0.1984, 0.096], ["O", "4e", 0.1185, 0.0812, 0.3407], ["O", "4e", 0.1759, 0.027, 0.662], ["O", "4e", 0.2086, 0.6648, 0.4011], ["O", "4e", 0.2525, 0.2227, 0.8121], ["O", "4e", 0.3103, 0.0846, 0.1575], ["O", "4e", 0.3243, 0.6181, 0.8933], ["O", "4e", 0.3878, 0.1464, 0.5947], ["O", "4e", 0.3979, 0.0325, 0.8418], ["O", "4e", 0.4181, 0.7102, 0.1812]], "relaxed_in": "r²SCAN+rVV10", "starting_structure": "a calculated one from the Materials Project"}, "ground_state": {"method": "r²SCAN+rVV10", "program": "our DFT code", "energy_above_hull_meV_per_atom": 0, "magnetic_order": "none"}, "notes_on_the_results": {"notes": ["VASP then ran HSE06 on three of the defect's structures and on the perfect cell, with the atoms held. Those are the states that were stable in r²SCAN or might become so, and the hybrid hasn't tested any other charge. The valence-band top is the perfect cell's highest level, moved by r²SCAN's step from its k-point to the true top, and the gap of 4.3 eV is HSE06's by our DFT code. These values leave out spin–orbit coupling, which narrows the ground state's gap by 0.06 eV.", "As the Fermi level rises through the gap, the defect's charge goes from +1 to −1. (+1/−1) lies 3.08 eV above the valence-band top and 1.26 eV below the conduction-band bottom. It takes more than one electron at once, but there the charge 0 lies 0.07 eV higher, so near that a negative U isn't shown.", "Counting from the valence-band top, the study from r²SCAN+rVV10's energies, in the same gap, has (+1/−1) at 3.10 eV.", "At a charge of +1, it has 1 O at 0.98 Å. At a charge of −1, it has 1 O at 0.97 Å.", "HSE06 often makes so wide a gap too narrow, by a few tenths of an eV or, in the widest, by over 2 eV, so levels may lie further from one edge or both than is given, and one just inside the true gap may be missed."], "on_the_method": {"known_error": "This sort of defect wasn't checked systematically, but donors' levels deeper than 0.1 eV were 0.3 eV from measured ones on average, and anion vacancies' 0.5 eV."}}, "run_times": {"this_property": ["Our DFT code, r²SCAN single point, 2 runs (60 atoms): 17 s (16 k-points) and 23 s (54 k-points) on 16 vCPUs (AMD EPYC).", "Our DFT code, r²SCAN single point with band energies (60 atoms, 16 k-points, bands at 60 k-points): 52 s on 16 vCPUs (AMD EPYC).", "Our DFT code, r²SCAN single point with band energies (60 atoms, 16 k-points, bands at 15 k-points): 1.8 min on 4 vCPUs (Intel Xeon Platinum 8259CL).", "Our DFT code, HSE06 single point with band energies (60 atoms, 8 k-points, bands at 2 k-points): 4.2 min on 32 vCPUs (Intel Xeon).", "Our DFT code, r²SCAN single point with band energies (60 atoms, 36 k-points, bands at 4 k-points): 46 s on 16 vCPUs (Intel Xeon).", "Our DFT code, r²SCAN DFPT Γ-point phonons, permittivity and Born charges with their ground state (60 atoms, 16 k-points, further k-points of its own for the field's response): 11 s on one H100 GPU.", "pydefect, finite-size charge corrections, 14 runs: 2 to 4 s each on 4 vCPUs (AMD EPYC), summing to 44 s.", "Its runs, timed or not, include those on the perfect crystal, and the semilocal search for the defect's structures."]}}